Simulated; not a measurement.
{"formula": "Sc5Sb3", "space_group": "Pnma", "property": "magnetic moments under pressure", "method": {"name": "r²SCAN, from cells of slightly less and more volume with the shape and atoms relaxed, at 0 K", "program": "dft", "known_error": "In our tests of r²SCAN on three strongly magnetic metals, the net moment's fall with pressure was within 12% of the measured one in two of them, but three times too small in YFe₂, and in 29 crystals whose d ln m/d ln V was 1 or more, another meta-GGA found no magnetic order in half, and typically differed by a factor of two in the rest."}, "notes": ["The values leave out spin–orbit coupling."], "caution": "The crystal's structure or ground state is in some doubt; see the notes after the results.", "values": {"log_moment_slope_with_log_volume": 2.72, "hydrostatic_bulk_modulus_GPa": 77.5}, "structure": {"cell": {"a": 11.15, "b": 8.739, "c": 7.652}, "sites": [["Sc", "4c", 0.0056, 0.25, 0.026], ["Sc", "4c", 0.2306, 0.25, 0.324], ["Sc", "4c", 0.2874, 0.25, 0.8434], ["Sc", "8d", 0.0667, 0.0598, 0.6951], ["Sb", "4c", 0.477, 0.25, 0.0922], ["Sb", "8d", 0.1744, 0.5102, 0.0645]], "relaxed_in": "r²SCAN", "starting_structure": "a calculated one from the Materials Project"}, "ground_state": {"method": "r²SCAN", "program": "dft", "energy_above_hull_meV_per_atom": 0, "magnetic_order": "antiferromagnetic", "kind_of_order_is_decided_in_this_method": false}, "notes_on_the_results": {"notes": ["With 2% less and more volume (steps of 0.02 in ln V), and the shape and atoms relaxed, in the same magnetic order, the pressure changes by +1.61 and −1.49 GPa, which is a bulk modulus of 77.5 GPa. Each 1% of volume changes a by 0.39%, b by 0.27% and c by 0.34%.", "The integral of the spin density's size, which is 0.17 μB per atom, changes by −5.52% when squeezed and by +5.37% when stretched, so d ln m/d ln V is 2.72.", "The remaining notes are on the crystal's structure and ground state.", "Learned potentials relaxed some other structures of this formula and put them higher, and DFT didn't calculate them, so one may still be lower.", "The magnetic order is undecided, since the lowest states are too close to rank with confidence. DFT often gives a metal weak moments that the real one lacks, so this one's may not be real."]}, "run_times": {"this_property": ["r²SCAN relaxation in a fixed cell, 6 runs (64 atoms, 72 k-points, spin-polarised): from 6.7 min (3 steps) to 12 min (4 steps) on 16 vCPUs (AMD EPYC), summing to 61 min.", "r²SCAN relaxation in a fixed cell (64 atoms, 72 k-points, spin-polarised, 3 steps): 4.2 min on 32 vCPUs (AMD EPYC).", "Together these used 19 vCPU-hours."]}}